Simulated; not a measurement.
{"formula": "TlFeBr3", "space_group": "Pnma", "property": "magnetic ground state among collinear orders", "method": {"name": "r²SCAN+U+rVV10 (U = 2.5 eV on Fe)", "program": "dft", "known_error": "On oxides and halides with a U in our tests, it told rightly whether a magnet has a net moment or is an antiferromagnet in 158 of 184, missed measured ordered moments by 0.3 μB on average, and gave an order to 10 of 11 that really have none. Its competing phases and elements may have used one too. Put on one zero, their energies agreed within 0.13 meV per atom in nine of ten, but about one magnetic run in fifty ended in another state."}, "notes": ["The moments are spins alone, and a site's is that within a sphere whose radius is about 0.4 of its atom's shortest bond.", "A label such as Br1 counts that element's sites, in the structure's order.", "The values with spin–orbit coupling rest on a further run, with no atom moved and the spins started along c. All the others leave it out.", "In our tests on five chlorides and bromides, the gap in r²SCAN with a U was up to 1.5 eV too narrow.", "With spin–orbit coupling a gap in r²SCAN+U+rVV10 is usually too narrow, so it needn't be nearer the real one than the gap without."], "caution": "Some of these results are doubtful; see the notes after them.", "structure": {"cell": {"a": 9.253, "b": 3.98, "c": 14.958}, "sites": [["Tl", "4c", 0.0574, 0.25, 0.1717], ["Fe", "4c", 0.3398, 0.25, 0.9464], ["Br", "4c", 0.2252, 0.25, 0.7929], ["Br", "4c", 0.3256, 0.25, 0.5041], ["Br", "4c", 0.4743, 0.25, 0.1015]], "relaxed_in": "r²SCAN+U+rVV10 (U = 2.5 eV on Fe)", "starting_structure": "a calculated one from the Materials Project"}, "values": {"magnetic_order": "antiferromagnetic", "kind_of_order_is_decided_in_this_method": true, "net_moment_μB_per_formula_unit": 0.0, "site_moments_μB": {"Fe": [3.61, -3.61], "Br1": [0.04, -0.04], "Br2": [0.05, -0.05], "Br3": [0.07, -0.07]}, "with_spin_orbit": {"sizes_of_spin_moments_μB": {"Fe": 3.6}}, "without_it_on_the_same_k_points": {"sizes_of_spin_moments_μB": {"Fe": 3.61}}, "list_of_orders": [{"order": "the ground state's order (spins opposed in none of the Fe–Fe pairs at 3.91 Å, none at 6.79 Å and all at 7.48 Å)", "energy_meV_per_magnetic_atom": -1.5}, {"order": "spins opposed in none of the Fe–Fe pairs at 3.91 Å, all at 6.79 Å and half at 7.48 Å", "energy_meV_per_magnetic_atom": -1.3}, {"order": "spins opposed in half of the Fe–Fe pairs at 3.91 Å, half at 6.79 Å and half at 7.48 Å", "energy_meV_per_magnetic_atom": -0.4}, {"order": "spins opposed in all of the Fe–Fe pairs at 3.91 Å, all at 6.79 Å and all at 7.48 Å", "energy_meV_per_magnetic_atom": -0.4}, {"order": "parallel spins", "energy_meV_per_magnetic_atom": 0}]}, "ground_state": {"method": "r²SCAN+U+rVV10", "program": "dft", "energy_above_hull_meV_per_atom": 0}, "notes_on_the_results": {"notes": ["By their coarse meshes of k-points, the list's energies can be several meV off.", "Spins are parallel out to 6.86 Å, and opposed in all of the Fe–Fe pairs at 7.48 Å and in all at 7.92 Å. The spins form (100) layers 1.7 to 3.0 Å apart, two up and two down.", "This is the lowest state found from 11 collinear starts. The list's distances and energies, per Fe, are from rougher runs with fewer k-points, on the structure relaxed from parallel spins. With the full k-points, and relaxed only where that promised a gain, this state lies 1.5 meV per Fe below parallel spins. Relaxing this order promised next to no gain, so its structure is the one to which the parallel start relaxed. The list leaves out further states, from +0.3 up.", "The electrons with a U may settle in several states, and this is the lowest that a search found in this cell."]}}